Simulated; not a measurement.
{"formula": "BaSnO3", "space_group": "P2_1/c", "property": "refractive index and optical absorption", "method": {"name": "r²SCAN by independent particles, moved to HSE06's gap, without excitons, local fields, phonons or spin–orbit coupling", "program": "dft", "known_error": "In our tests on 54 crystals with direct gaps over 1.2 eV, it missed the refractive index measured below the gap by 3% on average, while Abbe numbers were about a quarter too high, and absorption near the edge was often only half the measured."}, "notes": ["The remaining notes are on the crystal's structure and ground state.", "The gap in r²SCAN is typically 20 to 30% too narrow, by our tests."], "values": {"refractive_index_at_long_wavelengths": 1.96, "electronic_permittivity": 3.83, "refractive_index_at_589_nm": 2.0, "refractive_index_at_589_nm_by_polarisation": {"at 21° from c": 1.97, "along b": 2.0, "at 14° from a": 2.01}, "birefringence_at_long_wavelengths": 0.036, "birefringence_at_589_nm": 0.036, "abbe_number": 35, "onset_of_direct_absorption_at_1_per_μm_eV": 4.28, "onset_above_band_gap_eV": 0.18, "onset_of_direct_absorption_at_10_per_μm_eV": 5.0, "direct_absorption_at_589_nm_per_μm": 0, "efficiency_of_an_ideal_solar_cell_0.5_μm_thick_by_direct_absorption_percent": 0.0}, "measured": ["Measured on BaSnO3 (cubic perovskite, Pm-3m): electronic permittivity 4.3 (single crystal, 300 K, spectroscopic ellipsometry).", "Measured on BaSnO3 (cubic perovskite, Pm-3m): electronic permittivity 3.39 (single crystal).", "Measured on BaSnO3 (Pm-3m): refractive index 2.07 (single crystal, at 800 nm, melt-grown, ellipsometry).", "Measured on BaSnO3 (Pm-3m): refractive index 2.07.", "Measured on BaSnO3 (cubic perovskite, Pm-3m): refractive index 1.92 (single crystal, at 1800 nm).", "Measured on BaSnO3 (cubic perovskite, Pm-3m): refractive index 2.35 (single crystal, at 355 nm)."], "structure": {"cell": {"a": 7.076, "b": 5.537, "c": 7.797, "beta": 97.66}, "sites": [["Ba", "4e", 0.1207, 0.2304, 0.1743], ["Sn", "4e", 0.4173, 0.7428, 0.5722], ["O", "4e", 0.1456, 0.6876, 0.0939], ["O", "4e", 0.3254, 0.0788, 0.9463], ["O", "4e", 0.4466, 0.5674, 0.8327]], "relaxed_in": "r²SCAN", "starting_structure": "a calculated one from the Alexandria database"}, "ground_state": {"method": "r²SCAN", "program": "dft", "energy_above_hull_meV_per_atom": 118, "magnetic_order": "none"}, "notes_on_the_results": {"notes": ["Every transition is moved up by 0.97 eV, which makes the least direct gap 4.10 eV, as in HSE06. That is also its band gap.", "The transition across r²SCAN's least direct gap, at Γ, is forbidden or nearly so: its Kane energy 2|p|²/m is under 0.01 eV. The first transition at that point whose mean Kane energy is 1 eV or more lies 0.12 eV higher.", "Some polarisation reaches 1 per μm at 4.22 eV, and at 4.74 eV all of them do, a spread of 0.52 eV. The first polarisation lies at 21° from c and the last at 22° from a, 81° apart.", "Up to 11 eV, the mean ε₂, smoothed by 0.1 eV, has peaks of 3.9 at 7.8 eV and 4.7 at 9.7 eV.", "The onsets share the error of HSE06's gap. In our tests on crystals other than halides to which it gave 4 to 6 eV, HSE06 missed 14 measured band gaps by 0.4 eV on average, nearly always too narrow, and 28 edges of absorption by as much, either way.", "The remaining notes are on the crystal's structure and ground state.", "The crystal lies 118 meV per atom above another structure of this formula, a measured one (COD 1538370) in space group Pm-3m."]}, "run_times": {"this_property": ["HSE06 single point with band energies (20 atoms, 24 k-points, bands at 5 k-points): 22 s on 16 vCPUs (AMD EPYC).", "r²SCAN single point with independent-particle optics (20 atoms, 60 k-points, 30-point k-mesh for the optics, 168 bands, k·p interpolation between the k-points): 81 s on 4 vCPUs (AMD EPYC).", "r²SCAN single point with independent-particle optics (20 atoms, 60 k-points, 1 k-point for the optics, 53 empty bands): 33 s on 4 vCPUs (AMD EPYC).", "Together these used 13 vCPU-minutes."]}}